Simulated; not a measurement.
{"formula": "MgZn7O8", "space_group": "Cm", "property": "Pockels effect", "method": {"name": "r²SCAN perturbation theory for χ⁽²⁾, the Raman tensors, the Born charges and the vibrations at Γ, in a clamped cell at 0 K and at low optical frequency", "program": "The DFT code, with our own scripts for combining those by Veithen, Gonze and Ghosez's formula", "known_error": "In our tests on ten bulk crystals with gaps over 1.5 eV in r²SCAN, a main entry was typically 16% from the measured one and 0.6 to 1.3 times it, but three or four times off against films of AlN and GaN, and other entries were rougher."}, "notes": ["r is in Voigt's notation, with x along a, y along b and z normal to both. Symmetry gives the entries that aren't listed, and all change sign in the inverted crystal.", "Each largest value is over all polarisations of the light and directions of the field. The field's sense, which isn't given, is the one that makes r positive, and its parts' signs follow that.", "A field E changes the refractive index n by −n³rE/2.", "The electrons' and the ions' parts are given for the six largest entries only.", "r²SCAN can make the gap of an oxide of Zn far too narrow and the electrons' response too large, as in our tests it made ZnO's d₃₃ three times what Zu et al. (arXiv:2304.14532) measured.", "The remaining notes are on the crystal's structure and ground state.", "The gap of an oxide of Zn, Cd, In or tetravalent Sn in r²SCAN is often half the real one."], "values": {"largest_r_pm_per_V": 3.61, "largest_n3r_pm_per_V": 30.0, "largest_n3r_over_the_permittivity_along_the_field_pm_per_V": 3.29, "of_the_largest_r": {"light_polarised": "along a", "field": "along a", "electrons_part_pm_per_V": 3.64, "ions_part_pm_per_V": -0.03, "clamped_permittivity_along_the_field": 9.1, "vibrations_that_give_most": [{"frequency_cm-1": 511, "part_pm_per_V": 0.05, "kinetic_energy": "76% on O and 22% on Mg"}, {"frequency_cm-1": 315, "part_pm_per_V": -0.03, "kinetic_energy": "48% on Zn, 33% on Mg and 19% on O"}, {"frequency_cm-1": 183, "part_pm_per_V": -0.03, "kinetic_energy": "82% on Zn"}]}, "r_pm_per_V": {"r11": 3.61, "r21": -1.81, "r31": -1.78, "r62": -1.49, "r53": -1.48, "r42": -0.11, "r33": 0.11, "r23": -0.11, "r13": 0.02, "r51": 0.01}, "electrons_parts_pm_per_V": {"r11": 3.64, "r21": -1.44, "r31": -1.42, "r62": -1.42, "r53": -1.4, "r42": -0.24}, "ions_parts_pm_per_V": {"r11": -0.03, "r21": -0.36, "r31": -0.36, "r62": -0.07, "r53": -0.08, "r42": 0.12}, "refractive_indices_for_light_polarised": {"at θ = 0° from z and φ = 0° from x": 2.009, "along b": 2.01, "along a": 2.024}}, "structure": {"cell": {"a": 10.398, "b": 6.478, "c": 7.649, "beta": 132.82}, "sites": [["Mg", "2a", 0, 0, 0], ["Zn", "2a", 0.0854, 0, 0.6678], ["Zn", "2a", 0.5023, 0, 0.0019], ["Zn", "2a", 0.5832, 0, 0.6656], ["Zn", "4b", 0.2499, 0.2514, 0.4994], ["Zn", "4b", 0.3349, 0.2482, 0.167], ["O", "2a", 0.1894, 0, 0.9999], ["O", "2a", 0.2754, 0, 0.6672], ["O", "2a", 0.6926, 0, 0.0006], ["O", "2a", 0.775, 0, 0.6682], ["O", "4b", 0.0245, 0.2493, 0.166], ["O", "4b", 0.441, 0.2505, 0.5001]], "relaxed_in": "r²SCAN", "starting_structure": "an ordered model of a disordered alloy, made by putting other elements into a structure from the Materials Project or the Crystallography Open Database and relaxing it with the learned potential PET-OMat"}, "ground_state": {"method": "r²SCAN", "program": "dft", "energy_above_hull_meV_per_atom": 12, "magnetic_order": "none"}, "notes_on_the_results": {"notes": ["The electrons' response keeps r²SCAN's own gap, which is about 1.5 eV on its k-mesh, though a mesh can miss the band edges. The cell is clamped, as above its acoustic resonances, so the part that a piezoelectric strain adds is left out.", "The product n³r is largest for about the same light and field as r.", "The ratio of n³r to the clamped permittivity along the field is largest for about the same light and field as r."]}, "run_times": {"this_property": ["r²SCAN DFPT Raman tensors and χ⁽²⁾ with their ground state (16 atoms, 4×4×4 k-mesh, 384-point k-mesh for the density and further k-points of its own for the field's response): 12 min on 16 vCPUs (AMD EPYC).", "r²SCAN DFPT Γ-point phonons, permittivity and Born charges with their ground state (16 atoms, 96 k-points, 336-point k-mesh for the density and further k-points of its own for the field's response): 19 min on 4 vCPUs (Intel Xeon Platinum 8488C).", "Together these used 4.6 vCPU-hours."]}}